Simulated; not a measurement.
{"formula": "HfZrMoCu", "space_group": "F-43m", "property": "plasma frequency and Fermi velocity", "method": {"name": "r²SCAN", "program": "The DFT code and BoltzTraP2 26.3.1", "known_error": "In our tests on 28 metals, its plasma frequencies missed the measured ones by 13% in the median and were mostly too high, most of all in the magnets Fe and FeSn, at 1.7 and 2.6 times the measured."}, "notes": ["BoltzTraP2 interpolated the bands from 256 irreducible k-points. The sums over the Fermi surface are at 300 K, without spin–orbit coupling. The plasma frequency is Drude's, unscreened. All electrons are taken to have one mean free path λ, which isn't calculated. Correlations that make electrons heavier are left out."], "values": {"plasma_frequency_eV": 4.68, "rms_fermi_velocity_1e5_m_per_s": 4.73, "resistivity_times_mean_free_path_1e-16_ohm_m2": 10.8}, "structure": {"cell": {"a": 6.563}, "sites": [["Hf", "4a", 0, 0, 0], ["Zr", "4b", 0.5, 0.5, 0.5], ["Mo", "4c", 0.25, 0.25, 0.25], ["Cu", "4d", 0.75, 0.75, 0.75]], "relaxed_in": "r²SCAN", "starting_structure": "a calculated one from the Alexandria database"}, "ground_state": {"method": "r²SCAN", "program": "dft", "energy_above_hull_meV_per_atom": 82, "magnetic_order": "none"}, "notes_on_the_results": {"notes": ["On their own k-mesh, these sums have 0.66 states per eV and atom at the Fermi level."]}, "run_times": {"this_property": ["r²SCAN single point with band energies, 5 runs (4 atoms, 9×9×9 k-mesh): from 10 s (bands at 45 k-points) to 29 s (bands at 320 k-points) on 4 vCPUs (AMD EPYC), summing to 96 s.", "BoltzTraP2, band interpolation and Boltzmann transport, 3 runs (4 atoms, 3 bands): from 5 s (45 irreducible k-points) to 6 s (256 irreducible k-points) on 4 vCPUs (AMD EPYC), summing to 16 s.", "Together these used 7.5 vCPU-minutes."]}}